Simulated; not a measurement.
{"formula": "RaSb", "space_group": "P-62m", "property": "Mössbauer parameters", "of": {"nucleus": "121Sb"}, "method": {"name": "r²SCAN+rVV10", "program": "dft", "known_error": "In our tests its isomer shifts missed 16 measured ones by 0.5 mm/s on average, and its quadrupole couplings missed 83 measured ones of various elements, three of them Sb's, by 10% in the median."}, "notes": ["The parameters are for atoms at rest. Velocities are for the γ ray of 37.13 keV. The coupling is eQVzz, for the ground level's tabulated quadrupole moment Q of −543 mb (Stone, IAEA, INDC(NDS)-0833, 2021). A site's number counts its element's sites in the structure's order.", "The isomer shift is against InSb, from the density at the nucleus by a straight line that is fitted to the measured shifts of 16 sites. In our tests that line put InSb itself at +0.47 mm/s, and not at zero. How well it ranks similar crystals hasn't been tested.", "Spin–orbit coupling is left out, which can move the gradients at and beside Sb. In our tests it moved some heavy elements' by next to nothing, and Bi's in Bi₂Se₃ by over half.", "The remaining notes are on the crystal's structure and ground state.", "Nearly all the compounds of Ra from which the hull is built are copies of like elements' compounds, so a missing competing phase is likelier than usual.", "With spin–orbit coupling a gap in r²SCAN+rVV10 is usually too narrow, so it needn't be nearer the real one than the gap without."], "caution": "The crystal's structure or ground state is in some doubt; see the notes after the results.", "structure": {"cell": {"a": 9.521, "c": 7.094}, "sites": [["Ra", "3f", 0.3105, 0, 0], ["Ra", "3g", 0.6453, 0, 0.5], ["Sb", "2e", 0, 0, 0.2981], ["Sb", "4h", "1/3", "2/3", 0.2075]], "relaxed_in": "r²SCAN+rVV10", "starting_structure": "a guess, made by putting other elements into another crystal's structure, with its cell estimated from like compounds, by learned potentials and a fit to DFT's volumes"}, "values": {"sites": {"Sb1": {"isomer_shift_mm_per_s": 0.48, "quadrupole_coupling_mm_per_s": -19.01, "Vzz_1e21_V_per_m2": 43.4, "asymmetry": 0, "Vzz_axis": "along c (towards a neighbouring Sb)"}, "Sb2": {"isomer_shift_mm_per_s": 0.35, "quadrupole_coupling_mm_per_s": -20.59, "Vzz_1e21_V_per_m2": 47.0, "asymmetry": 0, "Vzz_axis": "along c (towards a neighbouring Sb)"}}, "mean_isomer_shift_mm_per_s": 0.4}, "ground_state": {"method": "r²SCAN+rVV10", "program": "dft", "energy_above_hull_meV_per_atom": 13, "magnetic_order": "none"}, "notes_on_the_results": {"notes": ["By Löwdin's projections, Sb1's valence shell holds 1.52 s and 3.76 p electrons, of which the p orbital along the axis of Vzz holds 0.93 electrons, and the two across it 1.42 each on average; Sb2's valence shell holds 1.54 s and 3.75 p electrons, of which the p orbital along the axis of Vzz holds 0.91 electrons, and the two across it 1.42 each on average. These counts move charge from anions to cations, so they compare only between sites with like neighbours, and to about 0.03 electron. In our tests such counts followed large changes of a gradient, but not always those of about 10%. In a few test crystals an s electron was worth about −19 mm/s of shift, and a p electron +1.", "The remaining notes are on the crystal's structure and ground state.", "In r²SCAN+rVV10, a gap as narrow as this crystal's is often half the real one, or less."]}, "run_times": {"this_property": ["r²SCAN+rVV10 single point with electric field gradients (12 atoms, 96 k-points): 40 s on 4 vCPUs (AMD EPYC).", "r²SCAN+rVV10 single point (12 atoms, 96 k-points): 64 s on 4 vCPUs (AMD EPYC).", "Together these used 6.9 vCPU-minutes."]}}